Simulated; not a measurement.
{"formula": "LaCr2CmO6", "space_group": "Pmc2_1", "property": "electric field gradients and quadrupole couplings", "method": {"name": "r²SCAN+U (U = 1 eV on Cr)", "program": "dft", "known_error": "In our tests on 74 crystals, none a known magnet or with a U, 83 quadrupole couplings lay typically 10% from the measured ones, but small ones can be far off, and in four salts with nearly degenerate d orbitals Fe's Mössbauer splittings were mostly 1.6 to 3 times too large."}, "notes": ["The gradients are for atoms at rest. Vzz is the tensor's principal value of largest size. A coupling is the size of eQVzz/h, for the isotope's tabulated quadrupole moment Q (Stone, IAEA, INDC(NDS)-0833, 2021). A site's number counts its element's sites in the structure's order.", "Spin–orbit coupling is left out, which can move the gradients at and beside Cm. In our tests it moved some heavy elements' by next to nothing, and Bi's in Bi₂Se₃ by over half.", "The remaining notes are on the crystal's structure and ground state.", "Nearly all the compounds of Cm from which the hull is built are copies of like elements' compounds, so a missing competing phase is likelier than usual.", "In our tests on oxides, the gap in r²SCAN with a U missed measured ones by 0.5 eV on average, and was about as often too wide as too narrow.", "r²SCAN+U can choose the wrong magnetic order, or give one to a crystal that really has none."], "values": {"sites": {"La": {"Vzz_1e21_V_per_m2": -11.3, "asymmetry": 0.56, "Vzz_axis": "at 44° to its shortest bond (to O)", "isotope": "139La", "quadrupole_coupling_size_MHz": 56.1, "highest_NQR_line_MHz": 11.6}, "Cr": {"Vzz_1e21_V_per_m2": 0.196, "asymmetry": 0.29, "isotope": "53Cr", "quadrupole_coupling_size_MHz": 0.711, "highest_NQR_line_MHz": 0.36}, "Cm": {"Vzz_1e21_V_per_m2": null}, "O1": {"Vzz_1e21_V_per_m2": 4.94, "asymmetry": 0.19, "isotope": "17O", "quadrupole_coupling_size_MHz": 3.06, "highest_NQR_line_MHz": 0.91}, "O2": {"Vzz_1e21_V_per_m2": 4.48, "asymmetry": 0.16, "isotope": "17O", "quadrupole_coupling_size_MHz": 2.77, "highest_NQR_line_MHz": 0.828}, "O3": {"Vzz_1e21_V_per_m2": 4.78, "asymmetry": 0.49, "isotope": "17O", "quadrupole_coupling_size_MHz": 2.96, "highest_NQR_line_MHz": 0.85}, "O4": {"Vzz_1e21_V_per_m2": 4.43, "asymmetry": 0.24, "isotope": "17O", "quadrupole_coupling_size_MHz": 2.74, "highest_NQR_line_MHz": 0.814}}}, "structure": {"cell": {"a": 7.744, "b": 5.456, "c": 5.515}, "sites": [["La", "2a", 0, 0.2428, 0], ["Cr", "4c", 0.253, 0.2484, 0.4661], ["Cm", "2b", 0.5, 0.2602, 0.9205], ["O", "2a", 0, 0.3203, 0.4542], ["O", "2b", 0.5, 0.1651, 0.488], ["O", "4c", 0.2133, 0.0383, 0.7541], ["O", "4c", 0.2961, 0.4631, 0.1799]], "relaxed_in": "r²SCAN+U (U = 1 eV on Cr)", "starting_structure": "a guess, made by putting other elements into another crystal's structure, with its cell estimated from like compounds, by learned potentials and a fit to DFT's volumes"}, "ground_state": {"method": "r²SCAN+U", "program": "dft", "energy_above_hull_meV_per_atom": 3, "magnetic_order": "antiferromagnetic"}, "notes_on_the_results": {"notes": ["In 10²¹ V/m², Vzz comes out as −28.2 (asymmetry 0.23) at Cm. That isn't given as a value, since the f shell may be partly filled, and this calculation can't be relied on for which of its orbitals are filled.", "The gradients are those of the magnetic state, whose order, uneven filling of the orbitals or slight distortion can give a site a gradient or an asymmetry that the structure's symmetry forbids. Where it makes a site's atoms differ, the largest is given. Vzz runs from −0.17 to +0.20 at Cr. An NQR line leaves out the hyperfine field of that order, which would split it."]}, "run_times": {"this_property": ["r²SCAN+U single point with electric field gradients (20 atoms, 200 k-points, spin-polarised): 2.1 min on 16 vCPUs (Intel Xeon)."]}}